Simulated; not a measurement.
{"formula": "Cs2Rb3Br5", "space_group": "C2/m", "property": "point defect", "of": {"defect": "Ba on Cs's site"}, "method": {"name": "DD-RSH-CAM supercell at one k-point, with the atoms held where r²SCAN+rVV10 left them after a search in PBEsol, and corrected for its size", "program": "VASP 6.6.1, with our DFT code for the band gap and the permittivities, and pydefect 0.10.1 for the correction", "known_error": "Seventeen donors' levels were 0.19 eV from measured ones on average, but the six deeper than 0.1 eV were 0.4 off and the worst 1.7."}, "notes": ["Charges from +1 to −1 were calculated, in a supercell of 50 atoms whose images lie 12.7 Å apart. There, at one mean-value k-point, away from Γ, VASP relaxed ten defect structures with PBEsol, and then, with r²SCAN+rVV10, the best at each charge that the defect held. A relaxation stops, often at its first step in the second functional, once it is predicted to gain under 4 meV more in the first or 8 meV in the second, and that gain is counted. One that runs out of steps may have up to 50 meV left. The size correction (after Kumagai and Oba) uses a static permittivity of 4.7 to 5.9 by axis.", "Only the nearest neighbours are listed, so longer bonds may be left out.", "A shallow level's depth isn't the hybrid's own, since the model takes its mass and permittivity from the study in r²SCAN.", "The remaining notes are on the crystal's structure and ground state.", "The gap of a halide in r²SCAN+rVV10 is typically 25 to 35% too narrow, by our tests."], "caution": "Some of these results are doubtful; see the notes after them.", "values": {"host_band_gap_eV": 7.41, "stable_charges": [1, 0], "transition_levels": [{"charges": "+1/0", "above_valence_band_eV": 7.2, "below_conduction_band_eV": 0.21, "kind": "shallow donor"}]}, "structure": {"cell": {"a": 17.857, "b": 4.737, "c": 12.73, "beta": 126.7}, "sites": [["Cs", "4i", 0.17, 0, 0.7689], ["Rb", "2a", 0, 0, 0], ["Rb", "4i", 0.3864, 0, 0.6265], ["Br", "2d", 0, 0.5, 0.5], ["Br", "4i", 0.2076, 0, 0.3034], ["Br", "4i", 0.4027, 0, 0.0834]], "relaxed_in": "r²SCAN+rVV10", "starting_structure": "a calculated one from the Alexandria database"}, "ground_state": {"method": "r²SCAN+rVV10", "program": "our DFT code", "energy_above_hull_meV_per_atom": 54, "magnetic_order": "none"}, "notes_on_the_results": {"notes": ["VASP then ran DD-RSH-CAM on two of the defect's structures and on the perfect cell, with the atoms held. Those are the states that were stable in r²SCAN or might become so, and the hybrid hasn't tested any other charge. The valence-band top is the perfect cell's highest level, moved by r²SCAN's step from its k-point to the true top, and the gap of 7.4 eV is DD-RSH-CAM's by our DFT code. DD-RSH-CAM's share of exact exchange falls from 100% at short range to 40% at long range, which is the inverse of the crystal's electronic permittivity, and is half way between at 0.4 Å.", "As the Fermi level rises through the gap, the defect's charge goes from +1 to 0. (+1/0) is shallow: no deeper state of its electron was found, and a hydrogen-like model with a calculated band mass of 0.41 free-electron masses binds it by roughly 0.21 eV. No negative state was found to be stable in the gap.", "Counting from the valence-band top, the study from r²SCAN+rVV10's energies, in HSE06's gap of 5.2 eV, has (+1/0) shallow, about 0.21 eV from the conduction-band bottom by a hydrogen-like model.", "At a charge of +1, it has 7 Br at 3.36 to 3.41 Å, where Cs had 7 Br at 3.66 to 3.76 Å.", "In DD-RSH-CAM some of the charge is in a band at a charge of 0, so that state is left out.", "At a charge of −1 the extra electrons spread widely from each of the search's usual starting structures that settled in PBEsol, whose conduction band lies too low. So four distorted starting structures were relaxed again at a k-point where that band lies 0.56 eV higher. None gave a settled structure with those electrons localised in the gap. A DX centre isn't ruled out.", "These further numbers aren't settled. A state at a charge of 0 isn't counted, since some of the charge is in a band. If it is counted, then by DD-RSH-CAM's own states, at +1 and 0, (+1/0) lies 0.54 eV below the conduction-band bottom. The energy of so spread an electron depends on the cell. At its one k-point, the perfect crystal's lowest empty level lies 0.34 eV above the conduction-band bottom, and the electron gains up to 0.55 eV by exchange with itself."]}, "run_times": {"this_property": ["Our DFT code, r²SCAN DFPT permittivity and Born charges with their ground state (10 atoms, 24 k-points, further k-points of its own for the field's response): 17 s on 16 vCPUs (Intel Xeon).", "Our DFT code, RPA@r²SCAN dielectric matrix at one q-point with its ground state (10 atoms, 3 k-points, 1,801 empty bands, 150 eV screening cutoff): 1.7 min on 16 vCPUs (Intel Xeon).", "Our DFT code, DD-RSH-CAM single point (10 atoms, 24 k-points): 90 s on 16 vCPUs (Intel Xeon).", "Our DFT code, r²SCAN single point, 2 runs (10 atoms): 9 s (24 k-points) and 19 s (108 k-points) on 4 vCPUs (Intel Xeon).", "Our DFT code, r²SCAN single point with band energies (10 atoms, 24 k-points, bands at 74 k-points): 11 s on 16 vCPUs (Intel Xeon).", "Our DFT code, r²SCAN single point with band energies, 2 runs (10 atoms): 12 s (24 k-points, bands at 5 k-points) and 12 s (54 k-points, bands at 4 k-points) on 4 vCPUs (Intel Xeon).", "Our DFT code, HSE06 single point (10 atoms, 24 k-points): 62 s on 16 vCPUs (Intel Xeon).", "Our DFT code, r²SCAN DFPT Γ-point phonons, permittivity and Born charges with their ground state (10 atoms, 24 k-points, further k-points of its own for the field's response): 27 s on 16 vCPUs (Intel Xeon).", "pydefect, finite-size charge corrections, 10 runs: 2 to 3 s each on 4 vCPUs (AMD EPYC), summing to 22 s.", "Its runs, timed or not, include those on the perfect crystal, and the semilocal search for the defect's structures."]}}